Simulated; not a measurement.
{"what": "Modifying a surface, as before an etch: O replaced by 2 Cl, on bare α-quartz SiO₂(0001), closed by siloxane bridges", "coverage": "4 exchanges in the cell, which is 2.8 per nm², or 4/7 for each (1×1) cell of the unreconstructed face", "series": "The coverage changes, through 1, 2, 4, 5, 7 and 10 in the cell.", "method": "Plane-wave PAW DFT in our DFT code, with a smooth cutoff centred on 570 eV, a Γ-centred 2×2 mesh, a dipole correction, and Gaussian smearing of 0.02 eV, extrapolated to zero. Slabs and gases were relaxed in r²SCAN+rVV10. RPBE, rev-vdW-DF2 and HSE06 are single points on the r²SCAN+rVV10 structures and lattice, and of those only rev-vdW-DF2 has dispersion. The cell keeps the untreated lattice, so a modified layer can be strained. Energies have no zero-point, thermal or spin–orbit terms, and none is a barrier. Each slab's energy had a search for lower electronic states, spin-polarised ones included (a lighter one in HSE06). Each gas is the lowest of a few shapes, in each functional's own lowest spin, which needn't be the measured ground state.", "starting_surface": "H₁₄O₇₇Si₃₅, over 143.6 Å². The slab was cut from the bulk crystal, with five planes of Si. Its lowest layers are held at the bulk's places, and their cut bonds are capped with OH. Its top was annealed with the learned potential PET-MAD-S 1.6, and r²SCAN+rVV10 then chose among several forms. Its highest filled level lies at its back.", "search": "Basin hopping with short anneals, on the learned potentials PET-MAD-XS and PET-MAD-S (1.6), which have no spin, tried 7,223 structures, with the added atoms on the surface, in its bonds and beneath it. From the lowest, 200 more were tried on another learned potential. The lowest structures at a neighbouring coverage (after a further search) and with other added elements were also tried here, first on a learned potential. The structure shown was missed by this coverage's own search, and found by a further search from a neighbouring coverage's lowest. The surface's own atoms could move, but none was added or lost beyond the exchange, which fixes only the net composition. A structure didn't count if a molecule had come off, if two like added atoms had bonded, if one lay among the held atoms, or if it stood over 6 Å above the starting top. DFT calculated 29 of them and relaxed 18, with PET-MAD-S choosing the optimiser's steps. The lowest in this cell needn't be the real surface's form, nor one that it can reach.", "known_errors": "This surface's values haven't been checked against measurements. On elemental metals, r²SCAN+rVV10 overbound 14 measured adatoms by a mean 12% of their bonds (0.41 eV), and RPBE erred by 5%. Against nine measured enthalpies of reactions among main-group gases, the bare electronic energies were off by a mean 2% (0.16 eV) in r²SCAN+rVV10, 8% in RPBE, 5% in rev-vdW-DF2 and 2% in HSE06. Against four of tungsten's fluorides, which also lack spin–orbit coupling, r²SCAN+rVV10 overbound by a mean 7% (0.9 eV). Removal energies haven't been checked against measurements, and aren't etch rates. They can jump by several eV between coverages, with how well the hole heals. Of about 1,600 whose remaining atoms another calculation also reached, a fifth were over 10% lower with the rest in its lowest known form. RPBE's removal energies can be far below the others'. In one test each on Si, TiN and HfO₂, relaxing the slabs in RPBE at its own volume raised them by 1, 5 and 19% (up to 0.65 eV), which closed under a fifth of that difference. A second search, twice as hard and from another seed, ended over 0.05 eV a cell above or below the first in 3 of 78 plain overlayers, and in 33 of 76 rebuilt layers. Those 33 differed by a median 3% of the mean reaction energy (0.04 eV), and four by over 10%. On the same structures and one k-point, VASP differed from our DFT code by a mean 0.7% in both 173 reaction energies (0.01 eV) and 100 removal energies (0.03 eV). Lower structures can still have been missed. A rebuilt layer's shift of levels depends on the structure that its search ended in, which all the methods share. In 76 such layers a second search moved it by a mean 22% (0.24 eV) in r²SCAN+rVV10, and by up to 2 eV, with a change of sign. It moved 78 plain overlayers' shifts by a mean 4%, and seven of those by 0.05 to 0.5 eV.", "lowest_structure_in_r²SCAN+rVV10": "Back bonds broken in the cell, besides those of the atoms that were exchanged: 18. Added atoms that lie beneath a neighbour: 0. Atoms other than H, N, O, S and halogens that lie over 1.2 Å from the starting places that they best match: 14 Si (up to 3.0 Å). With so many moved, another matching of the atoms could give far fewer broken and new bonds. New bonds among the surface's own atoms: 18 Si–O.", "reaction_energies_eV (negative is downhill)": [{"reaction": "O(surface) + 2 HCl(g) → 2 Cl(surface) + H₂O(g)", "mean_from_the_starting_surface": {"r²SCAN+rVV10": -0.42, "RPBE": -0.33, "rev-vdW-DF2": -0.51, "HSE06": -0.21}, "methods_on_its_sign": "they agree", "mean_from_2_to_4_in_the_cell": {"r²SCAN+rVV10": -0.95, "RPBE": -0.48, "rev-vdW-DF2": -0.96, "HSE06": -0.53}}, {"reaction": "O(surface) + Cl₂(g) → 2 Cl(surface) + 1/2 O₂(g)", "mean_from_the_starting_surface": {"r²SCAN+rVV10": 0.14, "RPBE": 0.22, "rev-vdW-DF2": 0.19, "HSE06": 0.45}, "methods_on_its_sign": "they agree"}], "taking_off_an_atom": {"about": "The energy to take one atom of the surface into the gas, alone or with ligands from within 5 Å. PET-MAD-S ranked up to 12 unlike atoms that have enough within that reach, mostly with only their own and the nearest others, and DFT relaxed what the easiest of those left behind. That had no further search, so each value is an upper bound on its reaction's energy in this cell. A lone atom was taken from a modified site. Bonds and moves are net changes, since a like atom can drop into the hole. Only these products were tried.", "from_this_surface": [{"leaves_as": "SiCl₄(g)", "its_unpaired_electrons_in_r²SCAN+rVV10": 0, "energy_eV": {"r²SCAN+rVV10": 9.17, "RPBE": 7.08, "rev-vdW-DF2": 8.44, "HSE06": 8.38}, "methods_on_the_sign": "they agree", "bonds_cut": {"Si–O": 3, "Si–Cl": 3}, "net_bonds_gained_by_the_rest": {"Si–O": 2}, "its_ligands": "It had 1 of its 4 ligands, and took 3 from other atoms.", "atoms_tried": 4, "largest_move_of_the_rest_Å": 3.17, "with_the_rest_in_its_lowest_known_form": {"about": "Another calculation reached a lower structure of the remaining atoms, by taking SiCl₄ off the surface with O replaced by 2 Cl (4 in the cell), in another structure of that surface. Getting there from this one may take several hops, which weren't calculated.", "energy_eV": {"r²SCAN+rVV10": 3.42, "RPBE": 2.0, "rev-vdW-DF2": 3.17, "HSE06": 2.49}}}]}, "the_modified_layer": {"about": "All in r²SCAN+rVV10, as means over each group. For the surface's own atoms, two numbers are the values before and after the modification. Bonds are judged by distance. A back bond joins two of the starting surface's atoms, other than H and terminal groups, and counts as broken once it's 25% longer or another atom has gone into it. ICOHP (more negative for a stronger covalent bond, and not a bond energy) and the bond order ICOBI come from our DFT code's own, still provisional projection, and compare only between bonds of the same elements. Bader's charges are left out where their basins are in doubt. Löwdin's depend on the projection, and show only trends.", "added_atoms": [{"atoms": "8 Cl, bonded to 1 Si", "height_over_those_Å": 1.71, "Bader_charge_e": -0.78, "Löwdin_charge_e": -0.21, "Cl–Si": {"length_Å": 2.018, "ICOHP_eV": -8.31, "ICOBI": 0.93}}], "lowest_and_highest_added_atom_over_the_starting_top_Å": [1.56, 2.23], "mean_distance_to_the_nearest_like_added_atom_Å": {"Cl": 3.83}, "the_surface's_atoms": [{"atoms": "6 Si, bonded to 1 Cl of the added atoms", "rise_Å": 0.9, "Bader_charge_e": [3.35, 3.29], "change_of_Löwdin_charge_e": -0.15, "back_bonds_an_atom": {"before": 4.0, "kept": 1.5, "broken": 2.2, "lost_in_the_exchange": 0.3, "new": {"O": 1.5}}, "kept_back_bonds": {"to": "O", "length_Å": [1.608, 1.632], "ICOHP_eV": [-9.1, -8.75], "ICOBI": [0.757, 0.758]}}, {"atoms": "1 Si, bonded to 2 Cl of the added atoms", "rise_Å": 1.09, "Bader_charge_e": [3.35, 3.23], "change_of_Löwdin_charge_e": -0.31, "back_bonds_an_atom": {"before": 4.0, "kept": 1.0, "broken": 2.0, "lost_in_the_exchange": 1.0, "new": {"O": 1.0}}, "kept_back_bonds": {"to": "O", "length_Å": [1.6, 1.61], "ICOHP_eV": [-9.26, -8.71], "ICOBI": [0.771, 0.767]}}], "broken_back_bonds_in_the_cell": 18}, "levels_eV": {"about": "The edges are the highest filled and lowest empty levels on the mesh, from the vacuum over the top face. The whole slab's are often states of its untreated back, so the upper half's take only levels with a third or more of their weight above about the starting slab's middle, and can jump by 1 eV or more as a level crosses that share. They are a thin slab's, which may be surface states, and aren't the bulk's ionisation energy or electron affinity.", "edges": {"r²SCAN+rVV10": {"before": {"whole_slab": [-8.75, -2.26], "upper_half": [-8.84, -1.56]}, "after": {"whole_slab": [-8.44, -2.29], "upper_half": [-8.44, -2.29]}}, "HSE06": {"before": {"whole_slab": [-9.69, -1.99], "upper_half": [-9.74, -1.36]}, "after": {"whole_slab": [-9.1, -2.01], "upper_half": [-9.1, -1.56]}}}, "rise_of_the_vacuum_level_over_the_held_atoms'_potential": {"r²SCAN+rVV10": 0.02, "RPBE": 0.06, "rev-vdW-DF2": -0.02, "HSE06": 0.0}}, "other_structures": {"others_that_r²SCAN+rVV10_relaxed_to_within_0.01_to_0.2_eV_a_cell": 0, "some_with_other_sites_or_bonds (which needn't be the next lowest)": [{"r²SCAN+rVV10_energy_above_this_one_eV_a_cell": 0.25, "added_atoms": "8 Cl bonded to 1 Si. Broken bonds of the surface's own: 14. New ones: 14."}, {"r²SCAN+rVV10_energy_above_this_one_eV_a_cell": 1.93, "added_atoms": "8 Cl bonded to 1 Si. Broken bonds of the surface's own: 4. New ones: 4."}, {"r²SCAN+rVV10_energy_above_this_one_eV_a_cell": 2.49, "added_atoms": "8 Cl bonded to 1 Si. Broken bonds of the surface's own: 2. New ones: 2."}]}, "structure": {"about": "Relaxed in r²SCAN+rVV10, in Cartesian Å, and without its 63 deepest atoms.", "cell": [[12.878, 0.0, 0.0], [-6.439, 11.153, 0.0], [0.0, 0.0, 27.0]], "added": ["Cl -4.20 10.66 12.16", "Cl 5.03 7.07 12.16", "Cl 10.37 1.03 12.11", "Cl 1.14 3.75 12.07", "Cl 5.71 2.56 12.05", "Cl 9.33 5.56 11.98", "Cl -0.40 10.04 11.58", "Cl 1.37 7.24 11.49"], "others": ["Si 0.62 8.75 10.38", "O 5.65 4.91 10.26", "Si 5.34 6.52 10.24", "O 10.14 3.32 10.24", "Si 2.13 0.04 10.22", "Si 10.36 1.70 10.21", "Si 5.84 3.29 10.18", "Si 1.57 3.26 10.16", "Si 9.92 4.94 10.15", "O 1.71 1.63 10.15", "O 1.83 9.55 9.68", "O -1.74 5.89 9.66", "O 6.41 7.59 9.63", "O 2.75 4.25 9.63", "O 3.59 0.05 9.52", "O 7.30 3.09 9.52", "O 11.79 1.47 9.48", "O -5.24 10.08 9.47", "O 3.98 6.61 9.35", "O 9.34 0.80 9.34", "O -0.40 8.15 9.28", "O 4.87 2.40 9.22", "O 0.36 3.62 9.14", "O 8.76 5.22 9.06", "Si 6.88 8.85 8.69", "Si 3.10 5.47 8.60", "Si -1.38 7.07 8.60", "Si 2.27 10.66 8.60", "Si 4.13 1.16 8.47", "Si -0.53 2.51 8.38", "Si 7.79 4.13 8.37", "O -2.64 7.88 7.99", "O 1.84 6.26 7.98", "O 5.62 9.54 7.96", "O 7.41 0.09 7.85", "O 6.55 4.91 7.72", "O 2.87 1.82 7.71", "O -1.75 3.31 7.69", "O 7.76 8.20 7.50", "O 3.15 9.90 7.47", "O 3.94 4.86 7.35", "O 4.94 0.34 7.35", "O -0.67 6.41 7.31", "O 0.28 1.72 7.25", "O 8.53 3.31 7.21", "Si -3.72 7.85 6.78", "Si 4.54 9.47 6.76", "Si 0.81 6.21 6.73", "Si -0.10 11.07 6.67", "Si 5.37 4.65 6.65", "Si 1.74 1.49 6.61", "Si 9.99 3.07 6.59", "O 9.15 6.37 6.10", "O 0.87 4.73 6.10", "O 4.54 7.99 6.09", "O -4.66 11.13 6.09", "O 5.43 3.14 6.09", "O 10.02 1.55 6.07", "O -0.10 9.58 6.06"]}, "beyond_DFT": {"method": "The RPA is exact exchange and the random-phase approximation's correlation on PBEsol's orbitals, in our DFT code, as single points without spin on the r²SCAN+rVV10 structures, and rSE adds renormalised single excitations. The slabs have one shifted k-point, or 2×2 where that needed a large correction, and 10 Å or more of vacuum, and the response a cutoff of 200 eV, with our DFT code's own corrections for the mesh and that cutoff. A 2×2 mesh moved three such energies by at most 2%, and six with large corrections by 1 to 22% (about 0.02 eV at most). 400 eV moved three on Si(100) by about 1%. These values haven't been checked against measurements.", "k_mesh": "1×1", "reaction": "O(surface) + 2 HCl(g) → 2 Cl(surface) + H₂O(g)", "mean_from_the_starting_surface_eV": {"RPA": -0.2, "RPA+rSE": -0.21}}, "run_times": ["r²SCAN+rVV10 relaxation of the starting surface in our DFT code, with other functionals' single points (126 atoms): 661 s on 16 vCPUs (AMD EPYC).", "r²SCAN+rVV10 relaxations of a gas in our DFT code, with other functionals' single points, 5 runs (2 to 5 atoms): 71 to 800 s each on 8 vCPUs (AMD EPYC).", "relaxations with the treatment undone, on the learned potential PET-MAD-S (1.6): 120 s on 16 vCPUs (AMD EPYC 9755).", "HSE06 single points in our DFT code, from r²SCAN+rVV10's states (126 atoms): 1,270 s on 32 vCPUs (Intel Xeon).", "basin hopping on the learned potentials PET-MAD-XS and PET-MAD-S (1.6), 6 runs (130 atoms): 1,897 to 3,294 s each on 16 vCPUs (AMD EPYC, Intel Xeon).", "random changes to structures, with no calculation: 8 s on 4 vCPUs (Intel Xeon).", "relaxations with a learned potential, and not DFT, 5 runs (130 atoms): 1 to 32 s each on one shared H100.", "r²SCAN+rVV10 relaxations of a coverage's candidates in our DFT code, with other functionals' single points, 4 runs (130 atoms): 747 to 3,480 s each on 16 vCPUs (AMD EPYC 9755, Intel Xeon, Intel Xeon 6975P-C, Intel Xeon Platinum 8488C).", "r²SCAN+rVV10 relaxations of the surfaces that products leave behind, in our DFT code, with other functionals' single points (125 atoms): 504 s on 16 vCPUs (AMD EPYC).", "HSE06 single points in our DFT code, from r²SCAN+rVV10's states (130 atoms): 67 s on one H100.", "the RPA on PBEsol's orbitals, in our DFT code, 4 runs (2 to 130 atoms): 12 to 65 s each on one H100."]}